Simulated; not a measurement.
{"formula": "CaSc2Pd3", "space_group": "P4/mmm", "property": "optical response and colour of a metal", "method": {"name": "r²SCAN", "program": "dft", "known_error": "In our tests on 21 metals, its reflectance near 633 nm missed the measured one by 4 percentage points in the median, but by 19 to 28 in copper, TiN and AuAl₂, and in an earlier test by 38 in VN."}, "notes": ["The spectrum is that of independent particles, without local fields or spin–orbit coupling. The free electrons' damping isn't calculated, but taken as 0.1 eV. The transitions between bands are smeared by 0.1 eV, and their lifetimes, which would smooth peaks and dips, are left out.", "A reflectance is a flat surface's at normal incidence, and the colour is that of its mirror reflection in daylight. They and ε are means over polarisations. The film is free-standing and has that mean ε, and the sunlight is AM1.5G. The sphere is far smaller than the wavelength, and a value for a range is a mean over photon energy.", "The lowest plasmon is taken as the first energy at which ε₁ rises through zero with an ε₂ under 2, or under 5 if that zero is sharp. The strongest peak of energy loss can lie far higher. Over 8 eV ε₁ often grazes zero, so the plasmon can be many eV wide, and another zero could have counted. Its energy hasn't been tested against measurement."], "structure": {"cell": {"a": 3.337, "c": 10.323}, "sites": [["Ca", "1a", 0, 0, 0], ["Sc", "2g", 0, 0, 0.3407], ["Pd", "1d", 0.5, 0.5, 0.5], ["Pd", "2h", 0.5, 0.5, 0.2009]], "relaxed_in": "r²SCAN", "starting_structure": "a calculated one from the Alexandria database"}, "values": {"unscreened_plasma_energy_of_free_electrons_eV": 5.62, "least_unscreened_plasma_energy_over_polarisations_eV": 5.41, "polarisation_of_plasmon_and_onset": "none, as they are those of the mean ε", "lowest_plasmon_eV": 10.41, "interband_onset_eV": null, "reflectance_percent": {"450 nm": 38, "550 nm": 47, "633 nm": 58, "650 nm": 62}, "permittivity_at_633_nm": {"ε1": -5.2, "ε2": 6.2}, "interband_ε2": {"0.5 eV": 44, "0.75 eV": 28, "1 eV": 29, "1.25 eV": 17, "1.5 eV": 9.3, "2 eV": 5.9, "3 eV": 4.8, "5 eV": 12}, "plasmonic_quality_−ε1/ε2_at_633_nm": 0.84, "colour_CIELAB": {"L*": 75, "a*": 5, "b*": 12, "C*": 13}, "sunlight_absorbed_by_an_opaque_piece_percent": 36, "daylight_through_a_10_nm_film_percent": 51, "width_of_hyperbolic_range_eV": 0.0, "absorption_of_a_small_sphere_in_water_um2_per_um3": {"400 to 700 nm": 35, "700 to 1350 nm": 5.4}, "mean_interband_ε2_from_800_to_2500_nm": 24}, "ground_state": {"method": "r²SCAN", "program": "dft", "energy_above_hull_meV_per_atom": 0, "magnetic_order": "none"}, "notes_on_the_results": {"notes": ["The free electrons' plasma energy is 5.62 eV (5.7 across c and 5.4 along c). The mean ε₁ first rises through zero at 2.94 eV, but with an ε₂ of 5.1 that is too damped to count as a plasmon. The lowest zero that is sharp, or has little loss, is the plasmon at 10.41 eV.", "Up to 8 eV, the mean ε₂ of the transitions between bands has a local peak of 12 at 5.0 eV. It is already over 1 at 0.3 eV, the lowest energy that is looked at, so no onset is given. A clear window, in which it stays under 1 just above the plasmon, is looked for only where the plasmon lies under 5 eV.", "At 633 nm, by axis, ε is −6.8 + 6.0i across c and −2.2 + 6.8i along c. Depending on the polarisation, it reflects 65% across c and 44% along c, a contrast of 21 points.", "Between 0.5 and 5 eV, a small sphere of it in water absorbs with its most prominent peak at 2.84 eV, where its cross-section for each volume is 43 μm² per μm³ and ε is −0.57 + 4.9i. The sphere's plasmon needs ε₁ near −3.5 and a small ε₂."]}, "run_times": {"this_property": ["r²SCAN single point with independent-particle optics (6 atoms, 486 k-points, 110 bands, k·p interpolation between the k-points): 60 s on 4 vCPUs (AMD EPYC)."]}}